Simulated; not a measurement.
{"material": "Pca2₁ ZrO₂(210) on P-6m2 WC(11-20)", "what": "A dielectric film's permittivity, and the inverse capacitance of its ideal interface, calculated in r²SCAN+rVV10", "check_against_measurements": "The interface capacitance from this method failed its check against measurements, so it is only an ideal, abrupt interface's and shouldn't be taken for a real device's. On six measured capacitors it did worse than guessing, being about 60 m²/F too low for two of amorphous Al₂O₃, for which sapphire stood in, and from 7 too low to 9 too high for the others. The permittivities were far better than guessing, but also missed the bars that were set beforehand: the static one through a few crystals with soft modes, and the electronic one narrowly.", "cell": {"method": "Both lattices are from r²SCAN+rVV10 in VASP, and the electrode is strained to fit the film. This is the pair's smallest fit, whose faces needn't be those that would grow. The learned potential PET-MAD, with D3's dispersion, relaxed 32 placings and chose the endings and how the two lie. r²SCAN+rVV10 in our DFT code then relaxed the stack to 0.01 eV/Å, within any symmetry that it nearly had, and with the electrode's last 3 Å held where that potential left it. The DFT runs have no spin. It wasn't searched for unstable modes, and nothing tests whether the two would react.", "film": {"bulk_lattice_lengths_A": [5.272, 5.064, 5.085], "atoms": 108, "thickness_between_outer_atoms_A": 20.6, "plane_at_the_interface_before_relaxing": "2 O and 2 Zr"}, "electrode": {"bulk_lattice_lengths_A": [2.905, 2.905, 2.833], "atoms": 56, "thickness_between_outer_atoms_A": 8.5, "plane_at_the_interface_before_relaxing": "4 W and 4 C", "strain_in_the_plane": "+1.1% and +0.8%"}, "shortest_distance_across": "1.98 Å, from the electrode's W to the film's O"}, "definitions": "The permittivity is along the film's normal. For a film of thickness t, 1/C per area is t/(ε ε₀) plus this one interface's inverse capacitance, and a capacitor's other interface adds its own. t counts from where the film would begin if all its atoms had the density of its middle, and each Å by which that plane is moved into the film adds 11.29/ε m²/F. A negative value only means that the film acts thinner than t. The added oxide thickness is the same quantity in Å of SiO₂. The electrode's imperfect screening is included. A small part of that, the Fermi level's rise within its bands, was worked out from its levels outside the program. Here t counts from 1.44 Å above the electrode's highest atom. Our DFT code's own output counts t from the input's dielectric_boundary, midway between the two sides, and lacks that small part, so it prints another value.", "with_relaxed_ions": {"method": "r²SCAN+rVV10, on 5×3 k-points with 0.15 eV of Gaussian smearing. A charged sheet over the film draws in 3×10¹² electrons per cm², and the values come from a straight line through the potential's change in the film. The ions relax in its field, at 0 K, with the film free along its normal and in shear but clamped in its plane. Constant forces cancel those that the first relaxation left.", "program": "Our DFT code (PAW, 500 eV)", "known_error": "The permittivity was a median of 4% from measurements at room temperature, on 39 crystals, but four of the five measured above 30 came out 18 to 110% too high. The inverse capacitance failed its check, and in trials on about 40 stacks a thicker film, a tighter relaxation or an electrode's finer k-mesh moved it by up to 0.8 m²/F, but for one that then fell into another structure.", "warnings": ["Some of these results are doubtful; see the notes after them."], "errors_from_the_lines_bend_and_any_leak_alone": {"permittivity": 0.3, "inverse_capacitance_m2_per_F": 0.07}, "static_permittivity": 22.6, "inverse_interface_capacitance_m2_per_F": 1.0, "added_oxide_thickness_A": 0.4, "notes_on_the_results": {"warnings": ["The gate stack's results may be inaccurate because the permittivity varies by 1.3% near the middle of the film. Use a thicker film of one material."]}}, "with_frozen_ions": {"method": "r²SCAN+rVV10, on 5×3 k-points with 0.15 eV of Gaussian smearing. A charged sheet over the film draws in 3×10¹² electrons per cm², and the values come from a straight line through the potential's change in the film. The ions are frozen.", "program": "Our DFT code (PAW, 500 eV)", "known_error": "The permittivity was 5% too high on average, against 36 measured crystals. This inverse capacitance wasn't compared with measurements. A k-mesh twice as fine moved it by up to 0.3 m²/F on ten electrodes. VASP repeated it within 0.5 on five of the six stacks that had a value in both codes.", "errors_from_the_lines_bend_and_any_leak_alone": {"permittivity": 0.02, "inverse_capacitance_m2_per_F": 0.1}, "electronic_permittivity": 4.98, "inverse_interface_capacitance_m2_per_F": 1.3, "added_oxide_thickness_A": 0.4}, "bulk_crystal": {"method": "The dielectric response of the film's bulk crystal in r²SCAN+rVV10, along the film's normal, at 0 K and in a fixed cell", "program": "our DFT code", "known_error": "Against measurements, the electronic value was 5% too high on average (41 crystals). The static one was a median of 5% off (43), but up to 60% too high where a mode is soft, and over three times too high in rutile.", "pressure_at_this_lattice_GPa": -0.3, "static_permittivity": 22.7, "electronic_permittivity": 5.02}, "structure": {"about": "As relaxed above. The first 108 atoms are the film's.", "cell_in_the_plane_A": [[5.085, 0.0], [0.0, 11.418]], "symbols": "O Zr Zr O O O O O O Zr Zr O O Zr Zr O O O O O O Zr Zr O O Zr Zr O O O O O O Zr Zr O O Zr Zr O O O O O O Zr Zr O O Zr Zr O O O O O O Zr Zr O O Zr Zr O O O O O O Zr Zr O O Zr Zr O O O O O O Zr Zr O O Zr Zr O O O O O O Zr Zr O O Zr Zr O O O O O O Zr Zr O W C W C W C W C W C W C W C W C W C W C W C W C W C W C W C W C W C W C W C W C W C W C W C W C W C W C W C W C", "positions_A": "0.85 1.89 36.75; 2.00 0.52 35.94; 0.07 6.20 36.12; 1.11 7.73 36.78; 1.29 4.60 35.98; 3.88 4.46 35.80; 0.84 10.33 35.79; 3.36 10.26 35.67; 3.42 6.95 35.37; 2.18 8.63 35.33; 0.05 2.96 35.24; 3.43 1.65 35.04; 0.89 6.51 34.31; 2.57 5.09 34.38; 4.78 10.60 34.09; 0.92 1.05 34.23; 1.05 9.01 33.64; 3.61 8.91 33.41; 1.27 3.59 33.56; 3.82 3.52 33.35; 3.13 11.37 33.01; 2.55 1.89 33.01; 4.94 7.41 32.70; 3.24 6.20 32.73; 0.57 10.82 32.01; 2.37 9.69 31.91; -0.05 3.79 31.67; 0.67 5.68 31.68; 1.20 2.08 31.39; 3.75 1.99 31.17; 1.15 8.12 31.16; 3.69 8.01 30.96; 3.20 4.41 30.71; 2.46 6.30 30.71; -0.08 0.46 30.42; 3.16 10.76 30.38; 0.66 3.86 29.63; 2.47 2.71 29.60; -0.09 8.26 29.31; 0.64 10.17 29.33; 1.18 6.56 29.02; 3.72 6.47 28.81; 1.18 1.19 28.85; 3.73 1.09 28.65; 3.18 8.91 28.35; 2.46 10.82 28.35; -0.08 4.95 28.07; 3.19 3.81 28.05; 0.64 8.34 27.28; 2.46 7.20 27.26; -0.08 1.34 26.98; 0.64 3.24 26.97; 1.18 11.06 26.68; 3.72 10.97 26.47; 1.18 5.68 26.51; 3.72 5.57 26.31; 3.19 1.98 26.02; 2.46 3.88 26.01; -0.09 9.44 25.73; 3.18 8.29 25.70; 0.65 1.43 24.95; 2.46 0.27 24.91; -0.08 5.83 24.64; 0.65 7.73 24.64; 1.18 4.14 24.35; 3.73 4.03 24.12; 1.17 10.18 24.18; 3.72 10.05 23.95; 3.22 6.49 23.65; 2.44 8.37 23.67; -0.07 2.51 23.39; 3.20 1.36 23.36; 0.68 5.93 22.62; 2.46 4.75 22.57; -0.09 10.34 22.29; 0.68 0.80 22.32; 1.15 8.65 22.02; 3.70 8.52 21.72; 1.20 3.24 21.87; 3.75 3.09 21.57; 3.25 10.98 21.29; 2.45 1.42 21.31; 4.96 6.97 21.08; 3.20 5.80 21.01; 0.75 10.49 20.29; 2.41 9.22 20.21; -0.04 3.37 19.94; 0.70 5.25 20.05; 1.20 1.77 19.68; 3.75 1.61 19.30; 1.12 7.70 19.59; 3.66 7.46 19.14; 3.48 4.12 18.82; 2.33 5.78 18.97; -0.04 0.09 18.72; 3.34 10.25 18.71; 1.13 3.76 17.85; 2.64 2.37 17.68; 4.97 7.84 17.64; 0.78 9.67 17.77; 1.33 6.42 17.31; 4.04 6.32 16.44; 1.29 0.79 17.38; 3.73 0.63 16.63; 3.74 8.97 16.39; 2.36 10.49 16.84; 0.38 4.81 16.20; 3.95 3.33 16.39; 3.34 0.58 6.00; 1.89 2.01 6.02; 0.91 0.58 7.27; 4.32 2.01 7.31; 3.46 0.58 8.77; 1.75 2.01 8.77; 0.91 0.58 10.21; 4.31 2.01 10.21; 3.46 0.58 11.65; 1.76 2.01 11.66; 0.94 0.58 13.14; 4.30 2.01 13.12; 3.45 0.60 14.52; 1.89 1.99 14.44; 3.34 3.44 6.00; 1.89 4.86 6.02; 0.91 3.44 7.27; 4.32 4.86 7.31; 3.46 3.44 8.77; 1.75 4.86 8.77; 0.91 3.44 10.21; 4.31 4.86 10.20; 3.45 3.44 11.64; 1.75 4.86 11.66; 0.91 3.44 13.14; 4.27 4.87 13.08; 3.40 3.45 14.49; 1.85 4.86 14.47; 3.34 6.29 6.00; 1.89 7.72 6.02; 0.91 6.29 7.27; 4.32 7.72 7.31; 3.46 6.29 8.77; 1.75 7.72 8.77; 0.91 6.29 10.20; 4.31 7.72 10.20; 3.45 6.29 11.64; 1.76 7.72 11.64; 0.90 6.30 13.12; 4.30 7.70 13.10; 3.39 6.28 14.51; 1.88 7.72 14.37; 3.34 9.15 6.00; 1.89 10.57 6.02; 0.91 9.15 7.27; 4.32 10.57 7.31; 3.46 9.15 8.77; 1.75 10.57 8.77; 0.91 9.15 10.20; 4.32 10.58 10.20; 3.46 9.15 11.62; 1.77 10.58 11.65; 0.94 9.15 13.12; 4.32 10.59 13.11; 3.43 9.13 14.45; 1.96 10.57 14.44"}, "run_times": ["structure search with the learned potential PET-MAD and D3 (164 atoms): 431 s on 16 vCPUs (AMD EPYC).", "r²SCAN+rVV10 relaxation of the stack in our DFT code (164 atoms): 572 s on 32 vCPUs (AMD EPYC).", "r²SCAN+rVV10 gating of the stack with frozen ions in our DFT code (164 atoms): 534 s on 32 vCPUs (AMD EPYC).", "r²SCAN+rVV10 gating of the stack with relaxed ions in our DFT code (164 atoms): 2,833 s on 60 vCPUs (Intel Xeon).", "r²SCAN+rVV10 dielectric response of the bulk crystal in our DFT code (12 atoms): 41 s on 16 vCPUs (AMD EPYC)."]}